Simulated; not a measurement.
{"formula": "Tb2Co3Ga9", "space_group": "Cmcm", "property": "electric field gradients and quadrupole couplings", "method": {"name": "r²SCAN", "program": "our DFT code", "known_error": "In our tests on 74 crystals, 83 quadrupole couplings of various elements lay typically 10% from the measured ones, and within 25% four times in five, though small ones can be far off."}, "notes": ["The gradients are for atoms at rest. Vzz is the tensor's principal value of largest size. A coupling is the size of eQVzz/h, for the isotope's tabulated quadrupole moment Q (Stone, IAEA, INDC(NDS)-0833, 2021). A site's number counts its element's sites in the structure's order.", "In our tests on five metals of lanthanides with 4f in the core, each relaxed in both codes, our DFT code's and VASP's gradients at atoms other than the lanthanide and Pt differed by up to a quarter, and small ones and their asymmetries by more.", "Any hyperfine field from the 4f moments of Tb is left out.", "The remaining notes are on the crystal's structure and ground state.", "Tb is calculated as trivalent, with its 4f electrons held in the core, so their moment and levels are left out. Its PAW file is pslibrary's, regenerated with an added f projector that was set by agreement with VASP."], "caution": "Some of these results are doubtful; see the notes after them.", "values": {"sites": {"Tb": {"Vzz_1e21_V_per_m2": null}, "Co1": {"Vzz_1e21_V_per_m2": 2.41, "asymmetry": 0.2, "isotope": "59Co", "quadrupole_coupling_size_MHz": 24.5, "highest_NQR_line_MHz": 5.23}, "Co2": {"Vzz_1e21_V_per_m2": 2.43, "asymmetry": 0.13, "isotope": "59Co", "quadrupole_coupling_size_MHz": 24.7, "highest_NQR_line_MHz": 5.29}, "Ga1": {"Vzz_1e21_V_per_m2": 4.57, "asymmetry": 0.71, "Vzz_axis": "along a", "isotope": "69Ga", "quadrupole_coupling_size_MHz": 18.9, "highest_NQR_line_MHz": 10.2}, "Ga2": {"Vzz_1e21_V_per_m2": 10.3, "asymmetry": 0.02, "Vzz_axis": "at 67° to its shortest bond (to Co)", "isotope": "69Ga", "quadrupole_coupling_size_MHz": 42.5, "highest_NQR_line_MHz": 21.3}, "Ga3": {"Vzz_1e21_V_per_m2": 4.3, "asymmetry": 0.51, "Vzz_axis": "at 89° to its shortest bond (to Co)", "isotope": "69Ga", "quadrupole_coupling_size_MHz": 17.8, "highest_NQR_line_MHz": 9.26}, "Ga4": {"Vzz_1e21_V_per_m2": 6.26, "asymmetry": 0.08, "Vzz_axis": "at 60° to its shortest bond (to Co)", "isotope": "69Ga", "quadrupole_coupling_size_MHz": 25.9, "highest_NQR_line_MHz": 13.0}}}, "structure": {"cell": {"a": 12.602, "b": 7.303, "c": 9.378}, "sites": [["Tb", "8g", 0.1648, 0.1674, 0.25], ["Co", "4a", 0, 0, 0], ["Co", "8e", 0.3291, 0, 0], ["Ga", "4c", 0, 0.877, 0.25], ["Ga", "8f", 0, 0.3355, 0.0581], ["Ga", "8g", 0.106, 0.5587, 0.25], ["Ga", "16h", 0.166, 0.1679, 0.5699]], "relaxed_in": "r²SCAN", "starting_structure": "a calculated one from the Materials Project"}, "ground_state": {"method": "r²SCAN", "program": "our DFT code", "energy_above_hull_meV_per_atom": 0, "magnetic_order_without_4f_moments": "none"}, "notes_on_the_results": {"notes": ["In 10²¹ V/m², Vzz comes out as +0.13 (asymmetry 0.70) at Tb. That isn't given as a value, since the 4f electrons are frozen as a round shell, which leaves out their own gradient.", "By Löwdin's projections, Ga1's p orbital along the axis of Vzz holds 0.67 electrons, and the two across it 0.77 each on average; Ga2's p orbital along the axis of Vzz holds 0.58 electrons, and the two across it 0.80 each on average; Ga4's p orbital along the axis of Vzz holds 0.67 electrons, and the two across it 0.80 each on average. These counts move charge from anions to cations, so they compare only between sites with like neighbours, and to about 0.03 electron. In our tests such counts followed large changes of a gradient, but not always those of about 10%.", "At Co1 and Co2, a coarser mesh of k-points may change the gradient by up to a quarter, or by 0.04 × 10²¹ V/m² where it is small."]}, "run_times": {"this_property": ["Our DFT code, r²SCAN single point with electric field gradients, 2 runs (28 atoms): 30 s (144 k-points) and 48 s (240 k-points) on 16 vCPUs (AMD EPYC).", "Our DFT code, r²SCAN single point (28 atoms, 240 k-points): 69 s on 16 vCPUs (AMD EPYC).", "Together these used 39 vCPU-minutes."]}}